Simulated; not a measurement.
{"formula": "Cu2SiTe4", "space_group": "P-42m", "property": "Bader charges", "method": {"name": "r²SCAN+rVV10, with Bader's analysis of the density", "program": "our DFT code", "known_error": "In our tests on over 100 crystals, our DFT code's and VASP's mean charges of an element differed by 0.01 e in the median, and by about 0.3 e at most, in perchlorates, where our DFT code's match a calculation with all the electrons."}, "notes": ["A Bader charge is not an oxidation state: in a salt it's usually smaller, and in an alloy it also counts how the atoms share the space.", "Our own script averages the atoms' charges, and gives any maximum of the density on a bond between two like atoms of a non-metal or metalloid to those atoms.", "Electrons between the atoms, as in an electride, count as an atom's unless the density has a maximum there.", "The values leave out spin–orbit coupling."], "values": {"mean_charges_e": {"Cu": 0.19, "Si": 0.8, "Te": -0.3}, "mean_basin_volumes_Å3": {"Cu": 16.2, "Si": 16.6, "Te": 35.1}}, "structure": {"cell": {"a": 5.918, "c": 5.407}, "sites": [["Cu", "2e", 0.5, 0, 0], ["Si", "1b", 0.5, 0.5, 0.5], ["Te", "4n", 0.2402, 0.2402, 0.2604]], "relaxed_in": "r²SCAN+rVV10", "starting_structure": "a calculated one from the Alexandria database"}, "ground_state": {"method": "r²SCAN+rVV10", "program": "our DFT code", "energy_above_hull_meV_per_atom": 62, "magnetic_order": "none"}, "run_times": {"this_property": ["Our DFT code, r²SCAN+rVV10 single point with Bader charges (7 atoms, 432 k-points): 16 s on 4 vCPUs (AMD EPYC)."]}}